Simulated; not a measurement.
{"formula": "AgCd2GaS4", "space_group": "Pmn2_1", "property": "relaxed structure and ground state", "method": {"name": "revPBE+D3", "program": "dft", "in_general": "The crystal is relaxed with density functional theory in a plane-wave PAW code, using revPBE+D3, with spin. That is revPBE, a GGA functional, with the D3(BJ) correction for dispersion forces. DFT starts from a learned potential's guess (PET-MAD or PET-OMat) where that lies near the starting structure, and from the starting structure too where the guess goes far. A few collinear magnetic orders are tried wherever a moment survives, and the relaxation keeps the starting symmetry unless such an order lowers it. All this is at 0 K, for perfectly ordered crystals, without zero-point energy, spin–orbit coupling or a Hubbard U."}, "structure": {"cell": {"a": 8.096, "b": 6.863, "c": 6.604}, "sites": [["Ag", "2a", 0, 0.1616, 0], ["Cd", "4b", 0.2471, 0.3222, 0.4943], ["Ga", "2a", 0, 0.8219, 0.5003], ["S", "2a", 0, 0.1341, 0.6188], ["S", "2a", 0, 0.8227, 0.1553], ["S", "4b", 0.2349, 0.6735, 0.6126]], "relaxed_in": "revPBE+D3", "starting_structure": "a measured one from the Crystallography Open Database", "before_relaxation": {"space_group": "Pmn2_1", "cell": {"a": 8.139, "b": 6.939, "c": 6.601}, "sites": [["Ag", "2a", 0, 0.161, 0], ["Cd", "4b", 0.2477, 0.3264, 0.4972], ["Ga", "2a", 0, 0.8257, 0.5002], ["S", "2a", 0, 0.1394, 0.6132], ["S", "2a", 0, 0.8222, 0.1461], ["S", "4b", 0.2357, 0.6725, 0.6132]]}}, "values": {"volume_Å3_per_atom": 22.93, "density_g_per_cm3": 4.8, "formation_energy_eV_per_atom": -0.562, "band_gap_eV": 1.26, "least_direct_gap_eV": 1.26, "magnetic_order": "none"}, "measured": ["Measured at an unlisted temperature: a = 8.139 Å, b = 6.939 Å and c = 6.601 Å (Pervukhina et al., Acta Crystallographica E, 2005; COD 2205826). The relaxed volume is 1.6% smaller. In the measured cell, the relaxed fractional coordinates put every atom within 0.06 Å of its measured place."], "notes_on_the_results": {"notes": ["Relaxed AgCd₂GaS₄: space group Pmn2_1, 16 atoms in the primitive cell, 22.93 Å³ per atom, 4.80 g/cm³", "Neighbours: Ag has 4 S (1 at 2.52 and 3 at 2.54 Å) [AgS₄ tetrahedron, angles 107 to 115°]. Cd has 4 S (1 at 2.51, 2 at 2.52 and 1 at 2.54 Å) [CdS₄ tetrahedron, angles 106 to 112°]. Ga has 4 S at 2.28 Å [GaS₄ tetrahedron]. S1 has 1 Ga at 2.28 Å, 2 Cd at 2.52 Å and 1 Ag at 2.52 Å. S2 has 1 Ga at 2.28 Å, 2 Cd at 2.51 Å and 1 Ag at 2.54 Å. S3 has 1 Ga at 2.28 Å, 2 Cd at 2.52 and 2.54 Å and 1 Ag at 2.54 Å. The shortest Ag–Cd distance is 3.90 Å and Cd–Ga 3.97 Å.", "Formation energy: −0.562 eV per atom, from fcc Ag (space group Fm-3m), hcp Cd (space group P6_3/mmc), α-Ga (space group Cmce) and orthorhombic S₈ (space group Fddd).", "Magnetism: no moments survive from a start with parallel spins.", "Band gap (revPBE+D3): 1.26 eV, direct, at Γ."]}, "run_times": {"this_calculation": ["revPBE+D3 single point, 2 runs (16 atoms): 36 s (36 k-points, spin-polarised) and 41 s (120 k-points) on 4 vCPUs (Intel Xeon).", "revPBE+D3 relaxation (16 atoms, 36 k-points, 5 steps): 35 s on 4 vCPUs (Intel Xeon).", "revPBE+D3 single point with band energies (16 atoms, 36 k-points, bands at 66 k-points): 12 s on 16 vCPUs (AMD EPYC).", "revPBE+D3 single point with band energies (16 atoms, 36 k-points, bands at 4 k-points): 21 s on 4 vCPUs (AMD EPYC).", "s-dftd3, D3 dispersion energies at several volumes (16 atoms): 1 s on 4 vCPUs (AMD EPYC).", "Together these used 12 vCPU-minutes."]}}